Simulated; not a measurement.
{"formula": "Ti3AlC2", "space_group": "P6_3/mmc", "property": "the optical frequencies, with the atoms that move in each", "method": {"name": "lattice dynamics at Γ, starting from the crystal as relaxed in PBE+D3", "program": "our DFT code", "run_in": "PBE+D3", "as_run": ["Our DFT code calculated the vibrations at Γ by perturbation theory in PBE+D3, for the relaxed crystal."], "in_general": "The harmonic frequencies at the zone centre of the primitive cell are calculated in the ground state's own method and magnetic order, for a metal or an insulator. They leave out the longitudinal shift, anharmonicity and the rest of the zone, so they can't show that a crystal is stable. Against 15 or more crystals' measurements, r²SCAN's and HSE06's highest frequency was typically 2 or 3% off, more if soft. Our DFT code gives the force constants, or VASP the forces on displaced atoms, from which our own scripts take them. The scripts impose the crystal's symmetry and the acoustic sum rule, and find the modes."}, "notes": ["Our DFT code calculated the vibrations at Γ by perturbation theory in PBE+D3, for the relaxed crystal."], "values": {"lowest_optical_vibration_at_Γ_in_cm⁻¹": 78, "highest_vibration_at_Γ_without_the_longitudinal_shift_in_cm⁻¹": 677}, "structure": {"cell": {"a": 3.045, "c": 18.423}, "sites": [["Ti", "2a", 0, 0, 0], ["Ti", "4f", "1/3", "2/3", 0.1279], ["Al", "2b", 0, 0, 0.25], ["C", "4f", "1/3", "2/3", 0.5696]], "relaxed_in": "PBE+D3", "starting_structure": "a calculated one from the Materials Project"}, "notes_on_the_results": {"notes": ["Optical vibrations at Γ in cm⁻¹, each with the element that has the largest share of its kinetic energy: 78 (×2, 86% Ti), 120 (87% Ti), 130 (×2, 63% Al), 173 (×2, 84% Al), 189 (×2, 92% Ti), 201 (52% Ti), 208 (×2, 57% Ti), 278 (93% Ti), 289 (×2, 100% Ti), 290 (×2, 98% Ti), 301 (74% Al), 357 (56% Al), 408 (98% Ti), 424 (85% Ti), 559 (84% C), 569 (84% C), 639 (×2, 92% C), 640 (×2, 92% C), 643 (×2, 85% C), 644 (×2, 85% C), 673 (93% C), 677 (93% C).", "Each element's frequency in cm⁻¹, if one of its atoms moved in every primitive cell, all in step, with the other atoms held, as a root mean square over sites and directions: Ti 290, Al 218 and C 601. That leaves out the forces between an atom and its own copies, the nearest 3.0 Å away, so an atom that moved alone could be far faster. The root mean square of all the frequencies at Γ, with the three acoustic ones as zero, is 413 cm⁻¹."]}, "run_times": {"this_calculation": ["Our DFT code, PBE+D3 DFPT Γ-point phonons with their ground state (12 atoms, 768 k-points): 2.2 min on 16 vCPUs (Intel Xeon)."]}}